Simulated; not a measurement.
{"formula": "Cu3Au2", "space_group": "Immm", "property": "electric field gradients and quadrupole couplings", "method": {"name": "r²SCAN", "program": "dft", "known_error": "These runs use's own PAW data, which differ from the ground state's."}, "notes": ["The gradients are for atoms at rest. Vzz is the tensor's principal value of largest size. A coupling is the size of eQVzz/h, for the isotope's tabulated quadrupole moment Q (Stone, IAEA, INDC(NDS)-0833, 2021). A site's number counts its element's sites in the structure's order.", "Spin–orbit coupling is left out, which can move the gradients at and beside Au. In our tests it moved some heavy elements' by next to nothing, and Bi's in Bi₂Se₃ by over half."], "caution": "Some of these results are doubtful; see the notes after them.", "structure": {"cell": {"a": 2.765, "b": 3.442, "c": 14.77}, "sites": [["Cu", "2a", 0, 0, 0], ["Cu", "4i", 0, 0, 0.4158], ["Au", "4i", 0, 0, 0.185]], "relaxed_in": "r²SCAN", "starting_structure": "a calculated one from the Alexandria database"}, "values": {"sites": {"Cu1": {"Vzz_1e21_V_per_m2": 0.9, "asymmetry": 0.83, "isotope": "63Cu", "quadrupole_coupling_size_MHz": 4.79, "highest_NQR_line_MHz": 2.66}, "Cu2": {"Vzz_1e21_V_per_m2": 0.62, "asymmetry": 0.53, "isotope": "63Cu", "quadrupole_coupling_size_MHz": 3.3, "highest_NQR_line_MHz": 1.73}, "Au": {"Vzz_1e21_V_per_m2": -9.38, "asymmetry": 0.9, "Vzz_axis": "along a (towards a neighbouring Au)", "isotope": "197Au", "quadrupole_coupling_size_MHz": 124, "highest_NQR_line_MHz": 69.9}}}, "ground_state": {"method": "r²SCAN", "program": "dft", "energy_above_hull_meV_per_atom": 39, "magnetic_order": "none"}, "notes_on_the_results": {"notes": ["At Au, a coarser mesh of k-points changes the gradient by 6%.", "By Löwdin's projections in the DFT code, Au's d orbitals hold 9.76 electrons, and dxy + dx²−y² − (dxz + dyz)/2 − dz² is +0.02, with z along the axis of Vzz. These counts move charge from anions to cations, so they compare only between sites with like neighbours, and to about 0.03 electron. A positive imbalance makes Vzz more positive, but uneven p orbitals, which aren't counted, often outweigh it.", "The gradient at Au is less sure than the known error says. Those of linear gold(I) were 11 to 38% too small, and those of square-planar gold(III) up to 1.9 mm/s off, most of all where the measured one is near zero.", "At Cu1 and Cu2, a coarser mesh of k-points may change the gradient by up to a quarter, or by 0.04 × 10²¹ V/m² where it is small.", "Where the asymmetry is near 1, Vzz's sign and axis say little.", "The remaining notes are on the crystal's structure and ground state.", "Another structure of this formula, one from OQMD in space group P4/m, lies 30 meV per atom below the crystal."]}, "run_times": {"this_property": ["r²SCAN single point with electric field gradients (5 atoms, 5,760 k-points): 1.9 min on 4 vCPUs (Intel Xeon).", "r²SCAN single point with electric field gradients on a coarser k-mesh as a check (5 atoms, 3,125 k-points): 34 s on 4 vCPUs (Intel Xeon).", "r²SCAN single point (5 atoms, 1,296 k-points): 40 s on 4 vCPUs (Intel Xeon).", "Together these used 12 vCPU-minutes."]}}